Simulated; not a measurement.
{"formula": "Pb5Bi2S8", "space_group": "P-3m1", "property": "relaxed structure and formation energy", "method": {"name": "r²SCAN+rVV10", "program": "dft", "known_error": "On layered crystals in our tests, it missed measured formation enthalpies by 0.08 eV per atom and volumes by 1.9% on average. Its competing phases and elements may have used any of our builds. Put on one zero, their energies agreed within 0.13 meV per atom in nine of ten, but about one magnetic run in fifty ended in another state."}, "notes": ["The values with spin–orbit coupling rest on a further run, with no atom moved. All the others leave it out. In our tests on four compounds of Pb, formation energies lay 0.12 eV per atom below measured enthalpies on average without the coupling, and 0.03 below with it.", "The hull is built from a list of measured and predicted phases of these elements, in the same method. Most of those were relaxed by a learned potential and then loosely by DFT, which in a few left the potential's cell as it was.", "Without spin–orbit coupling, which lowers free atoms of Tl, Pb, Bi and Po, the cohesive energy is too high.", "A label such as Pb1 counts that element's sites, in the structure's order.", "The formation energy is relative to fcc Pb, rhombohedral Bi and orthorhombic S₈.", "Our list of phases has no other structure of this formula, so none was compared.", "Its two gaps alone don't show whether spin–orbit coupling has inverted the bands.", "Without spin–orbit coupling, the gap in r²SCAN+rVV10 of a compound of Pb, Bi or Po can be far wider than the real one, as it is in PbTe and Bi₂Te₃.", "With spin–orbit coupling a gap in r²SCAN+rVV10 is usually too narrow, unless the bands are inverted, so it needn't be nearer the real one than the gap without."], "values": {"formation_energy_eV_per_atom": -0.584, "energy_above_hull_meV_per_atom": 16, "cohesive_energy_eV_per_atom": 3.6, "band_gap_eV": 0.73, "gap_is_direct": true, "least_direct_gap_eV": 0.73, "density_g_per_cm3": 7.24, "volume_Å3_per_atom": 26.15, "magnetic_order": "none", "formation_energy_with_spin_orbit_eV_per_atom": -0.464, "band_gap_with_spin_orbit_eV": 0.32, "least_direct_gap_with_spin_orbit_eV": 0.32, "dimensions_of_bonding": 2, "is_polar": false, "nearest_neighbours_Å": {"Bi–S": 2.74, "Pb–S": 2.95}, "neighbours": {"Pb1, Pb2 and Pb3": "6 S at 2.95 to 2.96 Å [PbS₆ octahedron]", "Bi": "6 S (3 at 2.74 and 3 at 3.00 Å) [BiS₆ octahedron, angles 87 to 98°]", "S1 and S4": "6 Pb at 2.96 Å", "S2": "3 Pb at 2.95 Å and 3 Bi at 3.00 Å", "S3": "3 Bi at 2.74 Å"}, "lowest_mixture_of_other_formulas": [{"formula": "PbS", "space_group": "Fm-3m", "share_of_atoms": 0.533, "formation_energy_eV_per_atom": -0.671, "structure_is_from": "the Materials Project"}, {"formula": "PbBi2S4", "space_group": "Pnma", "share_of_atoms": 0.467, "formation_energy_eV_per_atom": -0.519, "structure_is_from": "the Materials Project"}], "energy_above_that_mixture_meV_per_atom": 16}, "structure": {"cell": {"a": 4.131, "c": 26.537}, "sites": [["Pb", "1a", 0, 0, 0], ["Pb", "2d", "1/3", "2/3", 0.1317], ["Pb", "2d", "1/3", "2/3", 0.7362], ["Bi", "2c", 0, 0, 0.3981], ["S", "2c", 0, 0, 0.1975], ["S", "2d", "1/3", "2/3", 0.3292], ["S", "2d", "1/3", "2/3", 0.551], ["S", "2d", "1/3", "2/3", 0.9342]], "relaxed_in": "r²SCAN+rVV10", "before_relaxation": {"source": "a calculated one, made by putting other elements into a structure from the Materials Project or the Crystallography Open Database and relaxing it with the learned potential PET-OMat", "space_group": "P-3m1", "cell": {"a": 4.172, "c": 27.375}, "sites": [["Pb", "1a", 0, 0, 0], ["Pb", "2d", "1/3", "2/3", 0.1291], ["Pb", "2d", "1/3", "2/3", 0.7417], ["Bi", "2c", 0, 0, 0.3886], ["S", "2c", 0, 0, 0.193], ["S", "2d", "1/3", "2/3", 0.3215], ["S", "2d", "1/3", "2/3", 0.5619], ["S", "2d", "1/3", "2/3", 0.9357]]}}, "notes_on_the_results": {"notes": ["DFT reaches this structure both by itself and after a learned potential has taken the relaxation's first steps. No distortion of lower symmetry was looked for, except any that an order of spins or orbitals brings, so the crystal may be unstable against one.", "Through their 6 S, Pb1 and Pb2 each share edges with 12 Pb, and corners with 6 Pb (Pb–S–Pb 180°). Through its 6 S, Pb3 shares edges with 9 Pb and 3 Bi, and corners with 3 Pb (Pb–S–Pb 180°) and 3 Bi. Through its 6 S, Bi shares edges with 3 Pb and 6 Bi, and corners with 3 Pb.", "The strongest bonds, judged by their lengths, form layers, and the shortest contact between those is S–S at 3.61 Å.", "No moments survive from a start with parallel spins.", "The band gap is direct, at A. The conduction bands are as low at Γ, to within 0.01 eV."]}, "run_times": {"relaxation_and_ground_state": ["r²SCAN+rVV10 single point, 3 runs (15 atoms, 36 k-points): from 4 s to 19 s (spin-polarised) on 4 vCPUs, summing to 31 s.", "r²SCAN+rVV10 relaxation, 2 runs (15 atoms): 11 s (98 k-points, 6 steps) and 13 s (144 k-points, 5 steps) on 16 vCPUs (AMD EPYC).", "r²SCAN+rVV10 relaxation (15 atoms, 36 k-points, 6 steps): 14 s on 4 vCPUs (AMD EPYC).", "r²SCAN+rVV10 single point with band energies, 2 runs (15 atoms, 144 k-points): 10 s (bands at 9 k-points) and 53 s (bands at 52 k-points) on 4 vCPUs (Intel Xeon).", "r²SCAN+rVV10+SOC single point with band energies (15 atoms, 36 k-points, bands at 7 k-points): 3 s on one H100 GPU.", "r²SCAN+rVV10+SOC single point with band energies (15 atoms, 36 k-points, with a search for the band edges over many further k-points): 9 s on 16 vCPUs (AMD EPYC).", "Together these used 16 vCPU-minutes and 3 s of an H100."]}}